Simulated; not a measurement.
{"formula": "AgNi2CoF8", "space_group": "Cmmm", "property": "band gap and magnetic moments under pressure", "method": {"name": "r²SCAN+U (U = 2.4 eV on Ni and 2.3 eV on Co), from cells of slightly less and more volume with the shape and atoms relaxed, at 0 K", "program": "dft", "known_error": "In our tests of r²SCAN on nine mostly stiff crystals without moments, the gap's dE/d ln V was on average 1.0 eV from the measured one and its dE/dP 7 meV per GPa, though a soft crystal's error per GPa can be many times that, and those tests say nothing of a magnet's slopes."}, "notes": ["The remaining notes are on the crystal's structure and ground state.", "r²SCAN+U can choose the wrong magnetic order, or give one to a crystal that really has none."], "caution": "Some of these results are doubtful; see the notes after them.", "structure": {"cell": {"a": 6.67, "b": 6.694, "c": 6.491}, "sites": [["Ag", "2a", 0, 0, 0], ["Ni", "4l", 0, 0.5, 0.2586], ["Co", "2d", 0, 0, 0.5], ["F", "4g", 0.3169, 0, 0], ["F", "4h", 0.3048, 0, 0.5], ["F", "8n", 0, 0.2067, 0.2769]], "relaxed_in": "r²SCAN+U (U = 2.4 eV on Ni and 2.3 eV on Co)", "starting_structure": "a calculated one from the Alexandria database"}, "values": {"gap_slope_with_pressure_meV_per_GPa": 7.0, "gap_slope_with_log_volume_eV": -0.79, "least_direct_gap_slope_with_log_volume_eV": -0.79, "log_moment_slope_with_log_volume": 0.07, "hydrostatic_bulk_modulus_GPa": 114}, "ground_state": {"method": "r²SCAN+U", "program": "dft", "energy_above_hull_meV_per_atom": 36, "band_gap_eV": 0.07, "magnetic_order": "ferrimagnetic"}, "notes_on_the_results": {"notes": ["With 1% less and more volume (steps of 0.01 in ln V), and the shape and atoms relaxed, in the same magnetic order, the pressure changes by +1.17 and −1.11 GPa, which is a bulk modulus of 114 GPa. Each 1% of volume changes a by 0.42%, b by 0.36% and c by 0.22%.", "The r²SCAN+U gap changes by +7 meV when squeezed and by −9 meV when stretched, so dE/d ln V is −0.79 eV and dE/dP is 7.0 meV per GPa.", "The gap stays direct, so the least direct gap has nearly the same slope.", "The integral of the spin density's size, which is 0.64 μB per atom, changes by −0.07% when squeezed and by +0.07% when stretched, so d ln m/d ln V is 0.07.", "A slope of under 1 eV in the volume is within the method's error, so even its sign is unsure.", "The remaining notes are on the crystal's structure and ground state.", "The crystal has moments on Ag, which has no U, and in our tests on such compounds so narrow a gap in r²SCAN+U was typically a seventh of HSE06's."]}, "run_times": {"this_property": ["r²SCAN+U relaxation in a fixed cell, 6 runs (12 atoms, 640 k-points, spin-polarised): from 22 s (1 step) to 54 s (5 steps) on 16 vCPUs (AMD EPYC), summing to 3.5 min.", "r²SCAN+U single point with band energies, 2 runs (12 atoms, 640 k-points, bands at 246 k-points, spin-polarised): 24 to 25 s each on 16 vCPUs (AMD EPYC).", "Together these used 69 vCPU-minutes."]}}